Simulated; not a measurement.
{"formula": "HfTeSe", "space_group": "C2/m", "property": "one free layer's structure and bands, and the energy to peel it off the crystal", "method": {"name": "r²SCAN+rVV10, with HSE06 for the gap that is marked so", "program": "dft", "known_error": "In our tests its exfoliation energies lay within the wide scatter of measurements for three crystals and 35% under the one measurement for a fourth, the gaps of 11 monolayers were on average a fifth narrower than tunnelling spectra give on a substrate (which itself narrows them), and the ionisation energies of three dichalcogenides were within 0.15 eV of the usual values on a substrate, so that with the narrow gaps their affinities came out 0.4 to 0.6 eV too large, while wide-gap BN's ionisation energy was 1.5 eV too small. Those tests were all without HSE06."}, "notes": ["Here k is in the reciprocal vectors of the layer's cell.", "The layer's other figures leave out spin–orbit coupling.", "The shortest contact between the crystal's layers is Te–Se.", "The layer was relaxed with about 14 Å of vacuum between its images, keeping its symmetry, and wasn't tested for distortions or unstable vibrations. Its cell is converged to about 0.3% by its stress, with any steps made between relaxations in fixed cells.", "The space group and the ground state are the bulk crystal's, as are the sizes of the errors in the later notes, though their warnings about the method hold for the layer too."], "caution": "Some of these results are doubtful; see the notes after them.", "structure": {"free_layer": {"layer_group_in_its_standard_setting": "p2_1/m11", "cell": {"a": 3.871, "b": 6.683, "gamma": 90.0}, "columns": ["element", "x", "y", "height_Å"], "atoms": [["Hf", 0.25, 0.7583, -0.01], ["Hf", 0.75, 0.2417, 0.01], ["Te", 0.25, 0.4186, -1.79], ["Te", 0.75, 0.5814, 1.79], ["Se", 0.75, 0.9135, -1.506], ["Se", 0.25, 0.0865, 1.506]], "relaxed_in": "r²SCAN+rVV10"}, "bulk_crystal": {"cell": {"a": 14.508, "b": 3.871, "c": 6.683, "beta": 115.22}, "sites": [["Hf", "4i", 0.2502, 0, 0.2592], ["Te", "4i", 0.1137, 0, 0.7936], ["Se", "4i", 0.3649, 0, 0.6938]], "relaxed_in": "r²SCAN+rVV10", "starting_structure": "a calculated one from the Alexandria database"}}, "values": {"exfoliation_energy_meV_per_Å2": 18.7, "exfoliation_energy_meV_per_atom": 81, "layer_band_gap_eV": 0.22, "layer_gap_is_direct": false, "layer_least_direct_gap_eV": 0.38, "layer_valence_top_at": "Γ", "layer_conduction_bottom_at": "a point near k = (0.47, 0.5)", "layer_band_gap_hse06_eV": 0.49, "layer_band_gap_with_spin_orbit_eV": 0.1, "layer_ionisation_energy_eV": 5.05, "layer_electron_affinity_eV": 4.83, "layer_magnetic_order": "none", "layer_thickness_between_outermost_nuclei_Å": 3.58, "layer_strain_when_freed_percent": 0.0, "layer_spacing_in_the_crystal_Å": 6.56, "shortest_contact_between_layers_Å": 3.89}, "ground_state": {"method": "r²SCAN+rVV10", "program": "dft", "energy_above_hull_meV_per_atom": 4, "magnetic_order": "none"}, "notes_on_the_results": {"notes": ["Where the edges lie is less sure than the gap, since other valleys may come close.", "In HSE06, by the DFT code, at the same positions and without spin–orbit coupling, the layer's gap is 0.49 eV, indirect by 0.16 eV. The crystal's gap in HSE06 is 0.34 eV.", "In the DFT code's r²SCAN+rVV10, the layer's gap is 0.10 eV with spin–orbit coupling and 0.22 eV without. The gaps alone don't show whether it has inverted the bands.", "The remaining notes are on the crystal's structure and ground state.", "In r²SCAN+rVV10, a gap as narrow as this crystal's is often half the real one, or less."]}, "run_times": {"this_property": ["r²SCAN+rVV10 single point, 9 runs (6 atoms): from 16 s (126 k-points, spin-polarised, cell with vacuum) to 36 s (1,260 k-points) on 16 vCPUs (AMD EPYC), summing to 4.1 min.", "r²SCAN+rVV10 single point, 3 runs (6 atoms): from 13 s (30 k-points) to 24 s (126 k-points, cell with vacuum) on 4 vCPUs (AMD EPYC), summing to 52 s.", "r²SCAN+rVV10 relaxation in a fixed cell, 3 runs (6 atoms, 126 k-points, cell with vacuum): from 13 s (4 steps) to 17 s (5 steps) on 16 vCPUs (AMD EPYC), summing to 45 s.", "r²SCAN+rVV10 single point with band energies, 2 runs (6 atoms, 40 k-points, bands at 79 k-points, cell with vacuum): 13 to 17 s each on 16 vCPUs (AMD EPYC).", "r²SCAN+rVV10 single point with band energies, 10 runs (6 atoms, 40 k-points, cell with vacuum): from 14 s (bands at 10 k-points) to 20 s (bands at 29 k-points) on 4 vCPUs (AMD EPYC), summing to 3.0 min.", "HSE06 single point with band energies, 45 runs (6 atoms): from 28 s (30 k-points, bands at 4 k-points) to 67 s (30 k-points, bands at 10 k-points) on 16 vCPUs (AMD EPYC), summing to 30 min.", "r²SCAN+rVV10+SOC single point with band energies, 2 runs (6 atoms, 30 k-points): 27 s (bands at 15 k-points) and 38 s (with a search for the band edges over many further k-points) on 16 vCPUs (AMD EPYC).", "Together these used 10 vCPU-hours."]}}